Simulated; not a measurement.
{"pair": "He–I", "atomic_numbers": [2, 53], "series": ["Short-range repulsion between He and another atom", "Short-range repulsion between I and another atom"], "about": "The energy of two neutral atoms as they're pushed together, over that of the separate atoms in the same method. It sets how an ion scatters and slows in plasma etching, sputtering and implantation. Each value is that of the lowest electronic state found with the nuclei at rest. A real collision can be too fast to stay in that state, and can eject electrons, and in a solid the neighbours change the last few eV.", "method": "All-electron calculations in PySCF, spin-unrestricted, with scalar relativity (spin-free X2C), Gaussian nuclei, density fitting and no spin–orbit coupling. The basis is Dyall's uncontracted all-electron triple-zeta one, to which we added even-tempered diffuse functions, and d and f functions in its gaps. It has no counterpoise correction. Of the functionals, r²SCAN is the main one, and only ωB97M-V has a term for dispersion.", "search": "At each distance r²SCAN searched the spins and the numbers of filled σ, π, δ and φ orbitals, in the like double-zeta basis, with real orbitals and the symmetry C2v. It moved one electron at a time, tried the neighbouring distances' configurations and orbitals, and tried opposite spins on the two atoms. The other methods ranked up to twelve of its configurations within 2 eV of its lowest, in that basis. Its own lowest few and each of theirs were then run in the triple-zeta basis, where each method gives its lowest. They all start from r²SCAN's orbitals, so they can miss a state that it puts higher or lacks, as where Hartree–Fock would part the two spins further, or slide into another of the same symmetry. No solution's stability was tested, so one may be a saddle point, and too high. For each free atom, up to eight within 2 eV were run in every method. A d-block atom was also run from every high-spin filling of its s and d orbitals, and of their hybrids. Under about 100 eV, Hartree–Fock then made a like search of its own for the pair, and gives the lower of its two results. MP2 and CCSD(T) weren't run on that search's states.", "correlated_methods": "CCSD(T) is unrestricted MP2 in the triple-zeta basis, plus the difference between CCSD(T) and MP2 in the double-zeta one, without its highest empty orbitals. For the pair it's the lowest over the configurations that are lowest in r²SCAN, ωB97M-V or MP2. A run with an amplitude over 0.6 has broken down, and isn't counted, for the pair or for an atom. CCSD(T) also needs the same Hartree–Fock determinant in both bases. So under 100 eV it isn't given where a jump in the difference between their MP2 correlation energies suggests otherwise, as at about 0.2% of points. MP2 and CCSD(T) correlate the outer 27 of the 55 electrons, and are given only at distances where a gap still lies between those and the rest. In MP2 tests of four heavy pairs that freeze shallow shells, that raised the repulsion by up to 4% at 20 to 110 eV, and by up to 16% at a few eV.", "formulas": "ZBL, Kr–C and Molière aren't calculations of this pair. They're the general screened Coulomb formulas that simulators of sputtering and implantation use, with the last two on Firsov's screening length, as in SDTrimSP's manual (Mutzke et al., report IPP 2019-02).", "numerical_checks": "A sample of 89 pairs was searched again, about twice as widely. Atoms with open d shells are the hardest to search, and there is one such atom in 39 of those pairs, and two in 14. Of the sample's 1845 distances, the second search was over 0.05 eV lower at 5 (at worst by 0.08 eV, for Mg–La at 2.2 Å, or 4% of its energy of 2.11 eV), and the first at 4 (at worst by 0.12 eV, for Br–Zr at 2 Å, or 7.1% of its energy of -1.67 eV). At 24 test geometries of 12 pairs, a much finer grid, exact integrals on the same density, and dropping fewer nearly dependent functions each moved r²SCAN's repulsion by at most 0.004 eV, and at most 0.7%.", "lab_check": "This sort of pair hasn't been checked against measurements, which we have only for pairs of noble gases. Pairs of noble gases missed our check against 26 curves of 14 pairs, which were fitted to the scattering of fast beams between 1954 and 1974, and mostly come from one review (Leonas, Sov. Phys. Usp. 15, 266 (1973)). At the middles of those curves, from 0.4 to 78 eV, r²SCAN's closest approach is off by a mean 5.4% (the mark was 5%, the signed mean is +3.7% and the worst 13%), CCSD(T)'s by 5.4% and the ZBL formula's by 9.7%. In its changes between pairs, of a mean 0.61 Å, r²SCAN is off by 21% (the mark was a third), with the right sign in 219 of the 222 over 0.1 Å.", "free_atoms_in_r²SCAN": {"He": {"spin": 0, "highest_filled_level_eV": -16.54}, "I": {"spin": 1, "highest_filled_level_eV": -7.0}}, "energies_eV": [{"distance_Å": 0.1, "r²SCAN": 7090.7, "LDA": 7088.3, "PBE0": 7089.5, "ωB97M-V": 7090.5, "Hartree–Fock": 7091.3, "MP2": 7089.5, "CCSD(T)": 7089.9, "ZBL": 7438.8, "Kr–C": 7244.8, "Molière": 6924.3}, {"distance_Å": 0.125, "r²SCAN": 4906.0, "LDA": 4903.8, "PBE0": 4905.0, "ωB97M-V": 4905.8, "Hartree–Fock": 4906.7, "MP2": 4904.7, "CCSD(T)": 4905.1, "ZBL": 5164.6, "Kr–C": 4995.1, "Molière": 4782.7}, {"distance_Å": 0.15, "r²SCAN": 3590.2, "LDA": 3587.7, "PBE0": 3589.2, "ωB97M-V": 3590.0, "Hartree–Fock": 3591.1, "MP2": 3589.0, "CCSD(T)": 3589.4, "ZBL": 3763.9, "Kr–C": 3624.0, "Molière": 3475.7}, {"distance_Å": 0.2, "r²SCAN": 2148.8, "LDA": 2145.6, "PBE0": 2148.0, "ωB97M-V": 2148.9, "Hartree–Fock": 2151.1, "MP2": 2148.6, "CCSD(T)": 2149.0, "ZBL": 2195.5, "Kr–C": 2108.3, "Molière": 2035.5}, {"distance_Å": 0.25, "r²SCAN": 1384.0, "LDA": 1380.9, "PBE0": 1383.4, "ωB97M-V": 1384.0, "Hartree–Fock": 1387.3, "MP2": 1384.4, "CCSD(T)": 1384.8, "ZBL": 1389.1, "Kr–C": 1337.3, "Molière": 1310.0}, {"distance_Å": 0.3, "r²SCAN": 925.7, "LDA": 923.1, "PBE0": 925.2, "ωB97M-V": 925.7, "Hartree–Fock": 928.4, "MP2": 925.9, "CCSD(T)": 926.2, "ZBL": 927.8, "Kr–C": 897.1, "Molière": 899.0}, {"distance_Å": 0.35, "r²SCAN": 641.9, "LDA": 639.6, "PBE0": 641.4, "ωB97M-V": 641.9, "Hartree–Fock": 644.0, "MP2": 641.9, "CCSD(T)": 642.1, "ZBL": 644.9, "Kr–C": 625.9, "Molière": 645.9}, {"distance_Å": 0.4, "r²SCAN": 461.9, "LDA": 459.7, "PBE0": 461.5, "ωB97M-V": 462.0, "Hartree–Fock": 463.5, "MP2": 461.6, "CCSD(T)": 461.9, "ZBL": 462.3, "Kr–C": 449.8, "Molière": 479.8}, {"distance_Å": 0.45, "r²SCAN": 344.0, "LDA": 341.8, "PBE0": 343.6, "ωB97M-V": 344.1, "Hartree–Fock": 345.2, "MP2": 343.2, "CCSD(T)": 343.6, "ZBL": 339.8, "Kr–C": 330.9, "Molière": 365.3}, {"distance_Å": 0.5, "r²SCAN": 262.7, "LDA": 260.4, "PBE0": 262.4, "ωB97M-V": 262.9, "Hartree–Fock": 264.4, "MP2": 262.2, "CCSD(T)": 262.6, "ZBL": 255.0, "Kr–C": 248.2, "Molière": 283.4}, {"distance_Å": 0.6, "r²SCAN": 160.1, "LDA": 158.0, "PBE0": 159.9, "ωB97M-V": 160.3, "Hartree–Fock": 162.4, "MP2": 159.8, "CCSD(T)": 160.3, "ZBL": 151.0, "Kr–C": 146.2, "Molière": 177.5}, {"distance_Å": 0.7, "r²SCAN": 99.69, "LDA": 97.92, "PBE0": 99.5, "ωB97M-V": 99.82, "Hartree–Fock": 101.5, "MP2": 99.39, "CCSD(T)": 99.75, "ZBL": 94.03, "Kr–C": 90.4, "Molière": 115.3}, {"distance_Å": 0.8, "r²SCAN": 62.82, "LDA": 61.39, "PBE0": 62.65, "ωB97M-V": 62.89, "Hartree–Fock": 64.13, "MP2": 62.5, "CCSD(T)": 62.76, "ZBL": 60.84, "Kr–C": 58.07, "Molière": 76.73}, {"distance_Å": 0.9, "r²SCAN": 40.34, "LDA": 39.15, "PBE0": 40.19, "ωB97M-V": 40.4, "Hartree–Fock": 41.33, "MP2": 40.06, "CCSD(T)": 40.25, "ZBL": 40.55, "Kr–C": 38.42, "Molière": 51.96}, {"distance_Å": 1.0, "r²SCAN": 26.61, "LDA": 25.59, "PBE0": 26.48, "ωB97M-V": 26.68, "Hartree–Fock": 27.42, "MP2": 26.43, "CCSD(T)": 26.55, "ZBL": 27.67, "Kr–C": 26.02, "Molière": 35.65}, {"distance_Å": 1.1, "r²SCAN": 18.09, "LDA": 17.2, "PBE0": 17.97, "ωB97M-V": 18.15, "Hartree–Fock": 18.79, "MP2": 18.01, "CCSD(T)": 18.08, "ZBL": 19.24, "Kr–C": 17.96, "Molière": 24.72}, {"distance_Å": 1.2, "r²SCAN": 12.6, "LDA": 11.8, "PBE0": 12.49, "ωB97M-V": 12.67, "Hartree–Fock": 13.24, "MP2": 12.59, "CCSD(T)": 12.63, "ZBL": 13.61, "Kr–C": 12.57, "Molière": 17.28}, {"distance_Å": 1.3, "r²SCAN": 8.937, "LDA": 8.192, "PBE0": 8.835, "ωB97M-V": 8.998, "Hartree–Fock": 9.532, "MP2": 8.952, "CCSD(T)": 8.987, "ZBL": 9.764, "Kr–C": 8.911, "Molière": 12.17}, {"distance_Å": 1.4, "r²SCAN": 6.416, "LDA": 5.724, "PBE0": 6.318, "ωB97M-V": 6.465, "Hartree–Fock": 6.971, "MP2": 6.445, "CCSD(T)": 6.477, "ZBL": 7.098, "Kr–C": 6.375, "Molière": 8.618}, {"distance_Å": 1.5, "r²SCAN": 4.641, "LDA": 4.006, "PBE0": 4.549, "ωB97M-V": 4.675, "Hartree–Fock": 5.147, "MP2": 4.675, "CCSD(T)": 4.704, "ZBL": 5.221, "Kr–C": 4.597, "Molière": 6.136}, {"distance_Å": 1.6, "r²SCAN": 3.371, "LDA": 2.795, "PBE0": 3.285, "ωB97M-V": 3.387, "Hartree–Fock": 3.82, "MP2": 3.403, "CCSD(T)": 3.431, "ZBL": 3.884, "Kr–C": 3.336, "Molière": 4.388}, {"distance_Å": 1.8, "r²SCAN": 1.781, "LDA": 1.33, "PBE0": 1.713, "ωB97M-V": 1.771, "Hartree–Fock": 2.11, "MP2": 1.805, "CCSD(T)": 1.824, "ZBL": 2.214, "Kr–C": 1.783, "Molière": 2.269}, {"distance_Å": 2.0, "r²SCAN": 0.932, "LDA": 0.599, "PBE0": 0.885, "ωB97M-V": 0.91, "Hartree–Fock": 1.158, "MP2": 0.946, "CCSD(T)": 0.957, "ZBL": 1.309, "Kr–C": 0.968, "Molière": 1.189}, {"distance_Å": 2.2, "r²SCAN": 0.479, "LDA": 0.243, "PBE0": 0.45, "ωB97M-V": 0.454, "Hartree–Fock": 0.628, "MP2": 0.484, "CCSD(T)": 0.49, "ZBL": 0.798, "Kr–C": 0.532, "Molière": 0.629}, {"distance_Å": 2.4, "r²SCAN": 0.241, "LDA": 0.077, "PBE0": 0.223, "ωB97M-V": 0.217, "Hartree–Fock": 0.335, "MP2": 0.238, "CCSD(T)": 0.241, "ZBL": 0.499, "Kr–C": 0.295, "Molière": 0.335}, {"distance_Å": 2.6, "r²SCAN": 0.119, "LDA": 0.005, "PBE0": 0.106, "ωB97M-V": 0.097, "Hartree–Fock": 0.175, "MP2": 0.11, "CCSD(T)": 0.111, "ZBL": 0.319, "Kr–C": 0.165, "Molière": 0.18}, {"distance_Å": 2.8, "r²SCAN": 0.057, "LDA": -0.021, "PBE0": 0.047, "ωB97M-V": 0.039, "Hartree–Fock": 0.09, "MP2": 0.045, "CCSD(T)": 0.045, "ZBL": 0.208, "Kr–C": 0.093, "Molière": 0.097}, {"distance_Å": 3.0, "r²SCAN": 0.026, "LDA": -0.027, "PBE0": 0.018, "ωB97M-V": 0.013, "Hartree–Fock": 0.045, "MP2": 0.015, "CCSD(T)": 0.014, "ZBL": 0.137, "Kr–C": 0.052, "Molière": 0.053}], "closest_approach": {"about": "The turning point of a head-on collision with that energy in the centre-of-mass frame, by interpolating each method's energies.", "values": [{"energy_eV": 1, "distance_Å": {"r²SCAN": 1.978, "LDA": 1.873, "PBE0": 1.963, "ωB97M-V": 1.972, "Hartree–Fock": 2.048, "MP2": 1.983, "CCSD(T)": 1.987, "ZBL": 2.107, "Kr–C": 1.989, "Molière": 2.054}, "formulas'_errors_in_%_of_r²SCAN's_distance": {"ZBL": 6.5, "Kr–C": 0.6, "Molière": 3.8}, "of_the_methods_but_Hartree–Fock": {"spread_in_%_of_r²SCAN's_distance": 5.7, "against_ZBL": "all stop the atoms closer together"}}, {"energy_eV": 3, "distance_Å": {"r²SCAN": 1.636, "LDA": 1.581, "PBE0": 1.628, "ωB97M-V": 1.637, "Hartree–Fock": 1.681, "MP2": 1.64, "CCSD(T)": 1.642, "ZBL": 1.69, "Kr–C": 1.633, "Molière": 1.715}, "formulas'_errors_in_%_of_r²SCAN's_distance": {"ZBL": 3.3, "Kr–C": -0.2, "Molière": 4.8}, "of_the_methods_but_Hartree–Fock": {"spread_in_%_of_r²SCAN's_distance": 3.8, "against_ZBL": "all stop the atoms closer together"}}, {"energy_eV": 10, "distance_Å": {"r²SCAN": 1.267, "LDA": 1.245, "PBE0": 1.264, "ωB97M-V": 1.269, "Hartree–Fock": 1.285, "MP2": 1.267, "CCSD(T)": 1.268, "ZBL": 1.293, "Kr–C": 1.266, "Molière": 1.357}, "formulas'_errors_in_%_of_r²SCAN's_distance": {"ZBL": 2.0, "Kr–C": 0.0, "Molière": 7.1}, "of_the_methods_but_Hartree–Fock": {"spread_in_%_of_r²SCAN's_distance": 1.9, "against_ZBL": "all stop the atoms closer together"}}, {"energy_eV": 30, "distance_Å": {"r²SCAN": 0.97, "LDA": 0.962, "PBE0": 0.969, "ωB97M-V": 0.971, "Hartree–Fock": 0.977, "MP2": 0.969, "CCSD(T)": 0.97, "ZBL": 0.978, "Kr–C": 0.963, "Molière": 1.047}, "formulas'_errors_in_%_of_r²SCAN's_distance": {"ZBL": 0.8, "Kr–C": -0.8, "Molière": 7.9}, "of_the_methods_but_Hartree–Fock": {"spread_in_%_of_r²SCAN's_distance": 0.9, "against_ZBL": "all stop the atoms closer together"}}, {"energy_eV": 100, "distance_Å": {"r²SCAN": 0.699, "LDA": 0.696, "PBE0": 0.699, "ωB97M-V": 0.7, "Hartree–Fock": 0.703, "MP2": 0.699, "CCSD(T)": 0.699, "ZBL": 0.686, "Kr–C": 0.678, "Molière": 0.734}, "formulas'_errors_in_%_of_r²SCAN's_distance": {"ZBL": -1.8, "Kr–C": -3.0, "Molière": 5.0}, "of_the_methods_but_Hartree–Fock": {"spread_in_%_of_r²SCAN's_distance": 0.6, "against_ZBL": "all stop the atoms farther apart"}}, {"energy_eV": 300, "distance_Å": {"r²SCAN": 0.475, "LDA": 0.4736, "PBE0": 0.4747, "ωB97M-V": 0.4751, "Hartree–Fock": 0.4758, "MP2": 0.4745, "CCSD(T)": 0.4748, "ZBL": 0.4713, "Kr–C": 0.4667, "Molière": 0.4885}, "formulas'_errors_in_%_of_r²SCAN's_distance": {"ZBL": -0.8, "Kr–C": -1.7, "Molière": 2.9}, "of_the_methods_but_Hartree–Fock": {"spread_in_%_of_r²SCAN's_distance": 0.3, "against_ZBL": "all stop the atoms farther apart"}}, {"energy_eV": 1000, "distance_Å": {"r²SCAN": 0.29, "LDA": 0.2897, "PBE0": 0.2899, "ωB97M-V": 0.29, "Hartree–Fock": 0.2904, "MP2": 0.29, "CCSD(T)": 0.2901, "ZBL": 0.2903, "Kr–C": 0.2858, "Molière": 0.2851}, "formulas'_errors_in_%_of_r²SCAN's_distance": {"ZBL": 0.1, "Kr–C": -1.4, "Molière": -1.7}, "of_the_methods_but_Hartree–Fock": {"spread_in_%_of_r²SCAN's_distance": 0.1, "against_ZBL": "all stop the atoms closer together"}}, {"energy_eV": 3000, "distance_Å": {"r²SCAN": 0.1662, "LDA": 0.1662, "PBE0": 0.1662, "ωB97M-V": 0.1662, "Hartree–Fock": 0.1663, "MP2": 0.1662, "CCSD(T)": 0.1662, "ZBL": 0.1699, "Kr–C": 0.1663, "Molière": 0.1627}, "formulas'_errors_in_%_of_r²SCAN's_distance": {"ZBL": 2.2, "Kr–C": 0.0, "Molière": -2.1}, "of_the_methods_but_Hartree–Fock": {"spread_in_%_of_r²SCAN's_distance": 0.1, "against_ZBL": "all stop the atoms closer together"}}]}, "momentum_transfer_cross_section": {"about": "The classical scattering integral of 1 − cos θ over the impact area, at that energy in the centre-of-mass frame, by our own quadrature. A calculated curve counts only where it's positive, so the pair's attraction is left out. The nuclear stopping is the energy that the moving atom loses to one at rest, integrated over the impact area, and so is that area times half its loss in a head-on collision. It's for the elements' mean masses, and leaves out electronic stopping.", "values": [{"energy_eV": 100, "area_Å²": {"r²SCAN": 1.91, "LDA": 1.89, "PBE0": 1.9, "ωB97M-V": 1.91, "Hartree–Fock": 1.93, "MP2": 1.9, "CCSD(T)": 1.9, "ZBL": 1.87, "Kr–C": 1.83, "Molière": 2.16}, "formulas'_errors_in_%_of_r²SCAN's_area": {"ZBL": -1.7, "Kr–C": -4.3, "Molière": 13.5}, "nuclear_stopping": {"He on I": {"energy_in_the_laboratory_eV": 103, "eV_Å²": {"r²SCAN": 11.7, "ZBL": 11.5}}, "I on He": {"energy_in_the_laboratory_eV": 3271, "eV_Å²": {"r²SCAN": 370.0, "ZBL": 363.0}}}}, {"energy_eV": 300, "area_Å²": {"r²SCAN": 0.957, "LDA": 0.95, "PBE0": 0.957, "ωB97M-V": 0.958, "Hartree–Fock": 0.965, "MP2": 0.956, "CCSD(T)": 0.958, "ZBL": 0.926, "Kr–C": 0.907, "Molière": 1.03}, "formulas'_errors_in_%_of_r²SCAN's_area": {"ZBL": -3.3, "Kr–C": -5.3, "Molière": 8.0}, "nuclear_stopping": {"He on I": {"energy_in_the_laboratory_eV": 309, "eV_Å²": {"r²SCAN": 17.6, "ZBL": 17.0}}, "I on He": {"energy_in_the_laboratory_eV": 9812, "eV_Å²": {"r²SCAN": 557.0, "ZBL": 538.0}}}}, {"energy_eV": 1000, "area_Å²": {"r²SCAN": 0.378, "LDA": 0.377, "PBE0": 0.378, "ωB97M-V": 0.378, "Hartree–Fock": 0.379, "MP2": 0.378, "CCSD(T)": 0.378, "ZBL": 0.377, "Kr–C": 0.368, "Molière": 0.383}, "formulas'_errors_in_%_of_r²SCAN's_area": {"ZBL": -0.3, "Kr–C": -2.7, "Molière": 1.4}, "nuclear_stopping": {"He on I": {"energy_in_the_laboratory_eV": 1032, "eV_Å²": {"r²SCAN": 23.1, "ZBL": 23.1}}, "I on He": {"energy_in_the_laboratory_eV": 32705, "eV_Å²": {"r²SCAN": 733.0, "ZBL": 731.0}}}}, {"energy_eV": 3000, "area_Å²": {"r²SCAN": 0.141, "LDA": 0.14, "PBE0": 0.141, "ωB97M-V": 0.141, "Hartree–Fock": 0.141, "MP2": 0.141, "CCSD(T)": 0.141, "ZBL": 0.143, "Kr–C": 0.138, "Molière": 0.135}, "formulas'_errors_in_%_of_r²SCAN's_area": {"ZBL": 1.5, "Kr–C": -2.2, "Molière": -4.3}, "nuclear_stopping": {"He on I": {"energy_in_the_laboratory_eV": 3095, "eV_Å²": {"r²SCAN": 25.8, "ZBL": 26.2}}, "I on He": {"energy_in_the_laboratory_eV": 98116, "eV_Å²": {"r²SCAN": 818.0, "ZBL": 830.0}}}}]}, "electronic_states": {"about": "In r²SCAN. The screening is the energy as a share of the bare nuclei's repulsion. The spin is the excess of electrons with one spin over those with the other, or 2S. Where S² is well over S(S + 1), the determinant mixes several spin states, and its spin needn't be the true ground state's. Other methods' spins are given where their lowest configuration's differs. A dipole is positive if the second atom's end is. The next configuration's energy is over the lowest's, and is given only where one that was run lies within 1 eV. It has to differ in its numbers of σ, π, δ or φ electrons, or of doubly filled orbitals.", "values": [{"distance_Å": 0.1, "screening": 0.465, "electrons": "23 σ, 24 π, 8 δ", "spin": 1, "S²": 0.75, "highest_filled_level_eV": -2.24, "dipole_D": 1.33, "starts_tried": 7}, {"distance_Å": 0.125, "screening": 0.402, "electrons": "23 σ, 24 π, 8 δ", "spin": 1, "S²": 0.75, "highest_filled_level_eV": -2.25, "dipole_D": 1.42, "starts_tried": 8}, {"distance_Å": 0.15, "screening": 0.353, "electrons": "23 σ, 24 π, 8 δ", "spin": 1, "S²": 0.75, "highest_filled_level_eV": -2.24, "dipole_D": 1.41, "starts_tried": 8}, {"distance_Å": 0.2, "screening": 0.282, "electrons": "23 σ, 24 π, 8 δ", "spin": 1, "S²": 0.75, "highest_filled_level_eV": -2.0, "dipole_D": 1.69, "starts_tried": 8}, {"distance_Å": 0.25, "screening": 0.227, "electrons": "23 σ, 24 π, 8 δ", "spin": 1, "S²": 0.75, "highest_filled_level_eV": -2.27, "dipole_D": 0.43, "starts_tried": 6}, {"distance_Å": 0.3, "screening": 0.182, "electrons": "23 σ, 24 π, 8 δ", "spin": 1, "S²": 0.75, "highest_filled_level_eV": -2.32, "dipole_D": 0.28, "starts_tried": 6}, {"distance_Å": 0.35, "screening": 0.147, "electrons": "23 σ, 24 π, 8 δ", "spin": 1, "S²": 0.75, "highest_filled_level_eV": -2.09, "dipole_D": 0.43, "starts_tried": 8}, {"distance_Å": 0.4, "screening": 0.121, "electrons": "23 σ, 24 π, 8 δ", "spin": 1, "S²": 0.75, "highest_filled_level_eV": -1.87, "dipole_D": 0.78, "starts_tried": 8}, {"distance_Å": 0.45, "screening": 0.101, "electrons": "23 σ, 24 π, 8 δ", "spin": 1, "S²": 0.75, "highest_filled_level_eV": -1.84, "dipole_D": 0.56, "starts_tried": 8}, {"distance_Å": 0.5, "screening": 0.0861, "electrons": "23 σ, 24 π, 8 δ", "spin": 1, "S²": 0.75, "highest_filled_level_eV": -2.1, "dipole_D": 3.48, "starts_tried": 8}, {"distance_Å": 0.6, "screening": 0.0629, "electrons": "23 σ, 24 π, 8 δ", "spin": 1, "S²": 0.75, "highest_filled_level_eV": -2.58, "dipole_D": 3.22, "starts_tried": 6}, {"distance_Å": 0.7, "screening": 0.0457, "electrons": "23 σ, 24 π, 8 δ", "spin": 1, "S²": 0.75, "highest_filled_level_eV": -2.93, "dipole_D": 2.58, "starts_tried": 6}, {"distance_Å": 0.8, "screening": 0.0329, "electrons": "23 σ, 24 π, 8 δ", "spin": 1, "S²": 0.76, "highest_filled_level_eV": -3.04, "dipole_D": 2.01, "starts_tried": 6}, {"distance_Å": 0.9, "screening": 0.0238, "electrons": "23 σ, 24 π, 8 δ", "spin": 1, "S²": 0.76, "highest_filled_level_eV": -3.02, "dipole_D": 1.19, "starts_tried": 6}, {"distance_Å": 1.0, "screening": 0.0174, "electrons": "23 σ, 24 π, 8 δ", "spin": 1, "S²": 0.75, "highest_filled_level_eV": -2.96, "dipole_D": -0.08, "starts_tried": 6}, {"distance_Å": 1.1, "screening": 0.013, "electrons": "23 σ, 24 π, 8 δ", "spin": 1, "S²": 0.75, "highest_filled_level_eV": -2.92, "dipole_D": -1.58, "starts_tried": 6}, {"distance_Å": 1.2, "screening": 0.00991, "electrons": "23 σ, 24 π, 8 δ", "spin": 1, "S²": 0.75, "highest_filled_level_eV": -3.12, "dipole_D": -2.33, "starts_tried": 6}, {"distance_Å": 1.3, "screening": 0.00761, "electrons": "23 σ, 24 π, 8 δ", "spin": 1, "S²": 0.75, "highest_filled_level_eV": -3.61, "dipole_D": -2.33, "starts_tried": 5}, {"distance_Å": 1.4, "screening": 0.00589, "electrons": "23 σ, 24 π, 8 δ", "spin": 1, "S²": 0.75, "highest_filled_level_eV": -4.23, "dipole_D": -2.08, "starts_tried": 5}, {"distance_Å": 1.5, "screening": 0.00456, "electrons": "23 σ, 24 π, 8 δ", "spin": 1, "S²": 0.75, "highest_filled_level_eV": -4.88, "dipole_D": -1.81, "starts_tried": 6}, {"distance_Å": 1.6, "screening": 0.00353, "electrons": "23 σ, 24 π, 8 δ", "spin": 1, "S²": 0.75, "highest_filled_level_eV": -5.51, "dipole_D": -1.56, "starts_tried": 6}, {"distance_Å": 1.8, "screening": 0.0021, "electrons": "23 σ, 24 π, 8 δ", "spin": 1, "S²": 0.75, "highest_filled_level_eV": -6.57, "dipole_D": -1.14, "starts_tried": 6}, {"distance_Å": 2.0, "screening": 0.00122, "electrons": "23 σ, 24 π, 8 δ", "spin": 1, "S²": 0.76, "highest_filled_level_eV": -6.87, "dipole_D": -0.81, "starts_tried": 6}, {"distance_Å": 2.2, "screening": 0.000691, "electrons": "23 σ, 24 π, 8 δ", "spin": 1, "S²": 0.76, "highest_filled_level_eV": -6.89, "dipole_D": -0.56, "next_configuration_eV": 0.61, "starts_tried": 6}, {"distance_Å": 2.4, "screening": 0.00038, "electrons": "23 σ, 24 π, 8 δ", "spin": 1, "S²": 0.76, "highest_filled_level_eV": -6.92, "dipole_D": -0.38, "next_configuration_eV": 0.35, "starts_tried": 6}, {"distance_Å": 2.6, "screening": 0.000202, "electrons": "23 σ, 24 π, 8 δ", "spin": 1, "S²": 0.76, "highest_filled_level_eV": -6.94, "dipole_D": -0.25, "next_configuration_eV": 0.2, "starts_tried": 6}, {"distance_Å": 2.8, "screening": 0.000104, "electrons": "23 σ, 24 π, 8 δ", "spin": 1, "S²": 0.76, "highest_filled_level_eV": -6.96, "dipole_D": -0.16, "next_configuration_eV": 0.11, "starts_tried": 6}, {"distance_Å": 3.0, "screening": 5.18e-05, "electrons": "23 σ, 24 π, 8 δ", "spin": 1, "S²": 0.76, "highest_filled_level_eV": -6.97, "dipole_D": -0.1, "next_configuration_eV": 0.06, "starts_tried": 6}]}, "convergence_with_the_basis": [{"distance_Å": 0.15, "r²SCAN_eV": {"double_zeta": 3593.8, "triple_zeta": 3590.2, "quadruple_zeta": 3589.2}, "triple_over_quadruple_in_%": 0.0}, {"distance_Å": 0.5, "r²SCAN_eV": {"double_zeta": 264.9, "triple_zeta": 262.7, "quadruple_zeta": 262.0}, "triple_over_quadruple_in_%": 0.3}, {"distance_Å": 1.0, "r²SCAN_eV": {"double_zeta": 26.84, "triple_zeta": 26.61, "quadruple_zeta": 26.58}, "triple_over_quadruple_in_%": 0.1}, {"distance_Å": 1.6, "r²SCAN_eV": {"double_zeta": 3.407, "triple_zeta": 3.371, "quadruple_zeta": 3.363}, "triple_over_quadruple_in_%": 0.2}], "against_VASP": {"about": "How close VASP's PAW files can come. These are other runs than those above: r²SCAN without spin and with Fermi smearing of 0.3 eV, for the pair and its atoms, so that both codes treat spin and occupations alike. The values are free energies. VASP had its PBE-made files, a cubic box of 11 Å and the stated cutoff. Its error is against PySCF with all electrons, and includes those of its frozen cores, its overlapping spheres, its cutoff and its box, and that of PySCF's basis. The box's reached 3.5% in tests with Cs, at 3 eV. VASP's error is given as a percentage only where the all-electron repulsion is over 3 eV. A null is a run that didn't converge or finish, as VASP's may not where its spheres overlap far.", "values": [{"distance_Å": 0.5, "all_electrons_eV": 262.9, "VASP_eV": {"He and I at 400 eV": 147.9, "He_GW and I_sv_GW at 900 eV": 300.2}, "error_in_%": {"He and I at 400 eV": -43.8, "He_GW and I_sv_GW at 900 eV": 14.2}}, {"distance_Å": 0.6, "all_electrons_eV": 160.4, "VASP_eV": {"He and I at 400 eV": 96.54, "He_GW and I_sv_GW at 900 eV": 174.2}, "error_in_%": {"He and I at 400 eV": -39.8, "He_GW and I_sv_GW at 900 eV": 8.6}}, {"distance_Å": 0.7, "all_electrons_eV": 100.0, "VASP_eV": {"He and I at 400 eV": 64.22, "He_GW and I_sv_GW at 900 eV": 104.1}, "error_in_%": {"He and I at 400 eV": -35.8, "He_GW and I_sv_GW at 900 eV": 4.0}}, {"distance_Å": 0.8, "all_electrons_eV": 63.14, "VASP_eV": {"He and I at 400 eV": 43.69, "He_GW and I_sv_GW at 900 eV": 64.62}, "error_in_%": {"He and I at 400 eV": -30.8, "He_GW and I_sv_GW at 900 eV": 2.3}}, {"distance_Å": 0.9, "all_electrons_eV": 40.65, "VASP_eV": {"He and I at 400 eV": 30.64, "He_GW and I_sv_GW at 900 eV": 41.49}, "error_in_%": {"He and I at 400 eV": -24.6, "He_GW and I_sv_GW at 900 eV": 2.1}}, {"distance_Å": 1.0, "all_electrons_eV": 26.92, "VASP_eV": {"He and I at 400 eV": 22.23, "He_GW and I_sv_GW at 900 eV": 27.34}, "error_in_%": {"He and I at 400 eV": -17.4, "He_GW and I_sv_GW at 900 eV": 1.6}}, {"distance_Å": 1.1, "all_electrons_eV": 18.41, "VASP_eV": {"He and I at 400 eV": 16.53, "He_GW and I_sv_GW at 900 eV": 18.58}, "error_in_%": {"He and I at 400 eV": -10.2, "He_GW and I_sv_GW at 900 eV": 0.9}}, {"distance_Å": 1.2, "all_electrons_eV": 12.96, "VASP_eV": {"He and I at 400 eV": 12.35, "He_GW and I_sv_GW at 900 eV": 13.0}, "error_in_%": {"He and I at 400 eV": -4.7, "He_GW and I_sv_GW at 900 eV": 0.3}}, {"distance_Å": 1.3, "all_electrons_eV": 9.319, "VASP_eV": {"He and I at 400 eV": 9.162, "He_GW and I_sv_GW at 900 eV": 9.324}, "error_in_%": {"He and I at 400 eV": -1.7, "He_GW and I_sv_GW at 900 eV": 0.0}}, {"distance_Å": 1.4, "all_electrons_eV": 6.819, "VASP_eV": {"He and I at 400 eV": 6.763, "He_GW and I_sv_GW at 900 eV": 6.81}, "error_in_%": {"He and I at 400 eV": -0.8, "He_GW and I_sv_GW at 900 eV": -0.1}}, {"distance_Å": 1.5, "all_electrons_eV": 5.061, "VASP_eV": {"He and I at 400 eV": 5.021, "He_GW and I_sv_GW at 900 eV": 5.052}, "error_in_%": {"He and I at 400 eV": -0.8, "He_GW and I_sv_GW at 900 eV": -0.2}}, {"distance_Å": 1.6, "all_electrons_eV": 3.806, "VASP_eV": {"He and I at 400 eV": 3.772, "He_GW and I_sv_GW at 900 eV": 3.797}, "error_in_%": {"He and I at 400 eV": -0.9, "He_GW and I_sv_GW at 900 eV": -0.2}}]}, "run_times": ["a free atom's levels in PySCF, in r²SCAN and then Hartree–Fock, to choose its frozen core, 2 runs (1 atoms): 2 to 10 s each on 16 vCPUs (AMD EPYC).", "all-electron runs of a free atom in PySCF: a search of its configurations in r²SCAN, and then LDA, PBE0, ωB97M-V, Hartree–Fock, MP2 and CCSD(T), 2 runs (1 atoms): 6 to 36 s each on 16 vCPUs (AMD EPYC, Intel Xeon).", "all-electron runs of the pair at each distance in PySCF: a search of its configurations in r²SCAN, and then LDA, PBE0, ωB97M-V, Hartree–Fock, MP2 and CCSD(T) (2 atoms): 1,495 s on 32 vCPUs (Intel Xeon).", "a search of the pair's configurations, in all-electron Hartree–Fock in PySCF (2 atoms): 165 s on 16 vCPUs (AMD EPYC).", "all-electron r²SCAN single points without spin in PySCF, of the pair and its atoms (2 atoms): 44 s on 16 vCPUs (AMD EPYC)."]}